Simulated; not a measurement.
{"formula": "PbS", "space_group": "Fm-3m", "property": "point defect", "of": {"defect": "interstitial W"}, "method": {"name": "r²SCAN+rVV10 supercell at one k-point, searched from several starting structures in PBEsol, corrected for its size, and set against HSE06's band edges, with the energies of the states that are stable or nearly so from a larger supercell of 128 atoms", "program": "VASP 6.6.1, with our DFT code for the band edges and the permittivity, and pydefect 0.10.1 for the correction", "known_error": "Twenty-nine levels of Ti to Cu, nearly all in tetrahedral semiconductors, were 0.2 eV from measured ones on average, but both in gaps of over 3.5 eV were 0.8 too high; formation energies were 0.5 eV off for Schottky and Frenkel pairs, nearly all in halides, and a like calculation of neutral oxygen vacancies was 0.8 eV off; those tests had no larger supercell and no 4d or 5d guest. This method failed a later check on impurities in Ge, which was that check's only host with a gap under 1 eV. It missed 7 of 21 measured levels, and we allowed at most a fifth. With each missed one put at a band edge, it was off by 24% of the gap on average, and a guess of mid-gap by 23%. That leaves out 9 more, which it hadn't settled or hadn't been run for."}, "notes": ["Charges from +6 to 0 were calculated, in a supercell of 54 atoms whose images lie 12.6 Å apart. There, at one mean-value k-point, away from Γ, VASP relaxed 20 defect structures with PBEsol, and then, with r²SCAN+rVV10, the best at each charge that the defect held. A relaxation stops, often at its first step in the second functional, once it is predicted to gain under 4 meV more in the first or 8 meV in the second, and that gain is counted. One that runs out of steps may have up to 50 meV left. The size correction (after Kumagai and Oba) uses a static permittivity of over 200.", "Spin–orbit coupling is left out, though it is strong in the 5d shell of W, so any level or spin that involves that shell is less sure.", "The remaining notes are on the crystal's structure and ground state.", "The ground state's two gaps alone don't show whether spin–orbit coupling has inverted the bands.", "Without spin–orbit coupling, the gap in r²SCAN+rVV10 of a compound of Pb, Bi or Po can be far wider than the real one, as it is in PbTe and Bi₂Te₃.", "With spin–orbit coupling a gap in r²SCAN+rVV10 is usually too narrow, unless the bands are inverted, so it needn't be nearer the real one than the gap without."], "caution": "Some of these results are doubtful; see the notes after them.", "values": {"host_band_gap_eV": 0.81, "stable_charges": [6, 5, 4, 3, 2], "further_charges_may_be_stable": true, "transition_levels": [{"charges": "+6/+5", "above_valence_band_eV": 0.07, "below_conduction_band_eV": 0.74}, {"charges": "+5/+4", "above_valence_band_eV": 0.11, "below_conduction_band_eV": 0.7}, {"charges": "+4/+3", "above_valence_band_eV": 0.7, "below_conduction_band_eV": 0.11}, {"charges": "+3/+2", "above_valence_band_eV": null, "below_conduction_band_eV": null}], "formation_energy_with_fermi_level_at_valence_band_top_eV": {"+6": 1.76, "+5": 1.83, "+4": 1.93, "+3": 2.63, "+2": null}, "formation_energy_with_fermi_level_in_mid_gap_eV": 3.54, "growth_for_these_energies": {"favours_the_defect": "most", "chemical_potentials_from_elements_at_0_K_eV": {"W": -0.07}, "in_equilibrium_with": ["elemental Pb", "solid WS₂ from the Materials Project"]}, "unpaired_electrons": {"+6": 0, "+5": 1, "+4": 2, "+3": null}}, "structure": {"cell": {"a": 5.941}, "sites": [["Pb", "4a", 0, 0, 0], ["S", "4b", 0.5, 0.5, 0.5]], "relaxed_in": "r²SCAN+rVV10", "starting_structure": "a measured one from the Crystallography Open Database"}, "ground_state": {"method": "r²SCAN+rVV10", "program": "our DFT code", "energy_above_hull_meV_per_atom": 0, "magnetic_order": "none"}, "notes_on_the_results": {"notes": ["Aligned by the mean electrostatic potential, HSE06's valence-band top lies 0.16 eV below r²SCAN+rVV10's, and its conduction-band bottom 0.06 eV above r²SCAN+rVV10's, whose gap is 0.59 eV with the supercell's settings. These values leave out spin–orbit coupling, which narrows the ground state's gap by 0.48 eV. Unless it is said below, a deep level stays put while those edges move, so its depth changes by that edge's shift.", "With r²SCAN+rVV10, VASP also relaxed the states that are stable or nearly so in a larger supercell, of 128 atoms whose images lie 16.8 Å apart, and corrected them likewise. That changed their energies by −0.05 eV at +6, +0.06 eV at +5, −0.02 eV at +4, +0.14 eV at +3, +0.20 eV at +2, +0.36 eV at +1 and +0.45 eV at 0. The results include those changes, while the structures and any other state's energy are the first cell's. Counting from the valence-band top, the first cell alone gave (+5/+4) at 0.18 eV; (+4/+3) at 0.55 eV; (+3/+1) at 0.77 eV; (+1/0) not settled. A still larger cell might move (+6/+5) and (+4/+3) by up to as much again, either way.", "The level (+3/+2) isn't given: a further electron may well be held like the one before it, but this method can't show how deeply. It isn't known whether the defect can turn negative.", "At a charge of +4, with two unpaired electrons and 85% of the atoms' spin on one W, it has 4 S at 2.31 to 2.40 Å. At a charge of +3, with three unpaired electrons and 77% of the atoms' spin on one W, it has 4 S at 2.29 to 2.44 Å. At a charge of +5, with one unpaired electron and 86% of the atoms' spin on one W, it has 4 S at 2.28 Å. At a charge of +6, it has 4 S at 2.24 Å.", "From its element at 0 K, whatever else that would form, it costs 0.06 eV less.", "Where W has a partly filled d or f shell, its levels are less sure, since r²SCAN misplaces such a shell. The spin isn't settled, since in the first supercell, with one unpaired electron the charge of +3 lies only about 0.13 eV higher than with three. That near the valence-band top, and at so high a charge, (+6/+5) and (+5/+4) may not lie in the gap at all, given the error of the correction for the cell's size. At a charge of +6 the correction for the cell's size is 1.4 eV. It takes the charge as a point, and hasn't been tested here at so high a charge, so what rests on that state is less sure than usual.", "These further numbers aren't settled. By r²SCAN+rVV10's own states, at +6, +5, +4, +3, +2, +1 and 0, (+3/+2) lies 0.05 eV inside the conduction band, (+2/+1) lies 0.10 eV inside the conduction band and (+1/0) lies 0.11 eV inside the conduction band.", "Whether a charge more negative than +2 is stable isn't known, since that turns on an energy that this method can't give.", "These numbers aren't settled, and are only for information. With the Fermi level at the valence-band top, the formation energy came out at 3.43 eV or less at a charge of +2, 4.23 eV or less at +1 and 5.04 eV or less at 0. A bound isn't a run's energy, but that of the next charge with a weakly bound carrier added.", "The level (+6/+5) lies inside r²SCAN's own valence band, and would leave the gap if it moved with that edge to HSE06's. The level (+5/+4) lies inside r²SCAN's own valence band, and would leave the gap if it moved with that edge to HSE06's. The charge +5 is stable by only 0.02 eV, which is within this method's error, so it may not be stable at all. Each charge's spin was chosen at a k-point that splits degenerate levels, and in PBEsol unless another came close there, so a higher one may be the true one. Only its likeliest places were calculated, so a lower one may have been missed. Only the nearest neighbours are listed, so longer bonds may be left out.", "This defect has no settled list of stable charges in HSE06 or DD-RSH-CAM, so the functionals aren't compared on those, or on whether it has donor or acceptor levels. Of the levels that can be compared, (+4/+3) differs most: r²SCAN+rVV10 and HSE06 put it 86% and 98% of the way up their gaps, and differ by 12% of the gap. Levels that aren't settled in r²SCAN+rVV10, HSE06 or DD-RSH-CAM are left out of this comparison, and the functionals may differ more on those. These results aren't independent: each hybrid starts from r²SCAN+rVV10's structures and spins and tries no other charge, and r²SCAN+rVV10 takes HSE06's band edges.", "Across a series of dopants between the atoms in this crystal, r²SCAN+rVV10 and HSE06 mostly agree on the trend of the levels that both give as values. Among 5 dopants, 10 pairs of those levels have the same charges and lie at least 5% of the gap apart in some functional, and both put 9 of these pairs in the same order. That leaves out any level that one of them doesn't settle, on which they may agree less. DD-RSH-CAM has too few of those levels to be compared."]}, "run_times": {"this_property": ["Our DFT code, r²SCAN single point, 2 runs (2 atoms): 3 s (6×6×6 k-mesh) and 3 s (9×9×9 k-mesh) on 4 vCPUs.", "Our DFT code, r²SCAN single point with band energies, 3 runs (2 atoms): from 2 s (432 k-points, bands at 12 k-points) to 4 s (7×7×7 k-mesh, bands at 4 k-points) on 4 vCPUs (AMD EPYC), summing to 10 s.", "Our DFT code, HSE06 single point with band energies (2 atoms, 7×7×7 k-mesh, bands at 1 k-point): 10 s on 16 vCPUs (AMD EPYC).", "Our DFT code, r²SCAN DFPT Γ-point phonons, permittivity and Born charges with their ground state (2 atoms, 9×9×9 k-mesh, further k-points of its own for the field's response): 24 s on 4 vCPUs (AMD EPYC).", "Our DFT code, r²SCAN DFPT Γ-point phonons with their ground state (2 atoms, 14×14×14 k-mesh): 8 s on 16 vCPUs (AMD EPYC).", "pydefect, finite-size charge corrections, 35 runs: 1 to 3 s each on 4 vCPUs, summing to 81 s.", "Its runs, timed or not, include those on the perfect crystal, and any on an element, but not those behind its hull of competing phases."]}}